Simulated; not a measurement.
{"formula": "Mn2AmCmO6", "space_group": "Pmn2_1", "property": "electric field gradients and quadrupole couplings", "method": {"name": "r²SCAN+U (U = 1.7 eV on Mn)", "program": "dft", "known_error": "In our tests on 74 crystals, none a known magnet or with a U, 83 quadrupole couplings lay typically 10% from the measured ones, but small ones can be far off, and in four salts with nearly degenerate d orbitals Fe's Mössbauer splittings were mostly 1.6 to 3 times too large."}, "notes": ["The gradients are for atoms at rest. Vzz is the tensor's principal value of largest size. A coupling is the size of eQVzz/h, for the isotope's tabulated quadrupole moment Q (Stone, IAEA, INDC(NDS)-0833, 2021). A site's number counts its element's sites in the structure's order.", "Spin–orbit coupling is left out, which can move the gradients at and beside Am and Cm. In our tests it moved some heavy elements' by next to nothing, and Bi's in Bi₂Se₃ by over half.", "The gradients are those of the magnetic state, whose order, uneven filling of the orbitals or slight distortion can give a site a gradient or an asymmetry that the structure's symmetry forbids. Where it makes a site's atoms differ, the largest is given. An NQR line leaves out the hyperfine field of that order, which would split it.", "The remaining notes are on the crystal's structure and ground state.", "Nearly all the compounds of Am and Cm from which the hull is built are copies of like elements' compounds, so a missing competing phase is likelier than usual.", "A partly filled 5f shell has several states in r²SCAN, and a calculation can end in one that is up to 0.1 eV per atom above the lowest, with another gap and another ranking of the magnetic orders. In our tests against measurement, r²SCAN bound trivalent americium too weakly, by about 0.8 eV for each Am atom, and tetravalent by 0.4. So it can make americium divalent where it really isn't.", "The ground state's moments on americium are the spins alone, without the orbital moments that spin–orbit coupling brings. In trivalent americium, the usual kind, the orbital moment cancels the spin, so americium may really have no moment.", "r²SCAN puts the filled 5f levels of americium too high and the empty ones too low, which can close a gap, and then makes its magnetic order unreliable.", "r²SCAN+U can choose the wrong magnetic order, or give one to a crystal that really has none."], "caution": "Some of these results are doubtful; see the notes after them.", "structure": {"cell": {"a": 7.534, "b": 5.879, "c": 5.403}, "sites": [["Mn", "4b", 0.2498, 0.2475, 0], ["Am", "2a", 0, 0.8192, 0.0105], ["Cm", "2a", 0, 0.3263, 0.4855], ["O", "2a", 0, 0.2244, 0.906], ["O", "2a", 0, 0.7235, 0.5933], ["O", "4b", 0.2043, 0.5727, 0.2103], ["O", "4b", 0.2055, 0.0739, 0.2941]], "relaxed_in": "r²SCAN+U (U = 1.7 eV on Mn)", "starting_structure": "a guess, made by putting other elements into another crystal's structure, with its cell estimated from like compounds, by learned potentials and a fit to DFT's volumes"}, "values": {"sites": {"Mn": {"Vzz_1e21_V_per_m2": -0.8, "asymmetry": 0.47, "Vzz_axis": "at 55° to its shortest bond (to O)", "isotope": "55Mn", "quadrupole_coupling_size_MHz": 6.36, "highest_NQR_line_MHz": 1.84}, "Am": {"Vzz_1e21_V_per_m2": null}, "Cm": {"Vzz_1e21_V_per_m2": null}, "O1": {"Vzz_1e21_V_per_m2": 5.6, "asymmetry": 0.26, "isotope": "17O", "quadrupole_coupling_size_MHz": 3.46, "highest_NQR_line_MHz": 1.03}, "O2": {"Vzz_1e21_V_per_m2": 5.53, "asymmetry": 0.27, "isotope": "17O", "quadrupole_coupling_size_MHz": 3.42, "highest_NQR_line_MHz": 1.01}, "O3": {"Vzz_1e21_V_per_m2": 5.13, "asymmetry": 0.55, "isotope": "17O", "quadrupole_coupling_size_MHz": 3.17, "highest_NQR_line_MHz": 0.904}, "O4": {"Vzz_1e21_V_per_m2": 5.08, "asymmetry": 0.43, "isotope": "17O", "quadrupole_coupling_size_MHz": 3.14, "highest_NQR_line_MHz": 0.912}}}, "ground_state": {"method": "r²SCAN+U", "program": "dft", "energy_above_hull_meV_per_atom": 9, "magnetic_order": "ferrimagnetic", "kind_of_order_is_decided_in_this_method": false}, "notes_on_the_results": {"notes": ["In 10²¹ V/m², Vzz comes out as −26.5 (asymmetry 0.33) at Am and −24.2 (asymmetry 0.93) at Cm. That isn't given as a value, since the f shell may be partly filled, and this calculation can't be relied on for which of its orbitals are filled.", "By Löwdin's projections, Mn's d orbitals hold 5.06 electrons, and dxy + dx²−y² − (dxz + dyz)/2 − dz² is −0.08, with z along the axis of Vzz. These counts move charge from anions to cations, so they compare only between sites with like neighbours, and to about 0.03 electron. A positive imbalance makes Vzz more positive, but uneven p orbitals, which aren't counted, often outweigh it.", "At O1, O2, O3 and O4, a coarser mesh of k-points may change the gradient by up to a quarter, or by 0.04 × 10²¹ V/m² where it is small.", "Where the asymmetry is near 1, Vzz's sign and axis say little.", "The remaining notes are on the crystal's structure and ground state.", "The electrons with a U may settle in several states, and this is the lowest that a search found in this cell.", "The crystal comes out as a metal with its U, which suits insulators: a U favours moments, and an order of charges or orbitals that would open a gap can be missed.", "Spin–orbit coupling takes the ground state's density of states at the Fermi level from 0.03 to 0.24 per eV per atom."]}, "run_times": {"this_property": ["r²SCAN+U single point with electric field gradients, 2 runs (20 atoms, spin-polarised): 1.9 min (392 k-points) and 2.5 min (768 k-points) on 16 vCPUs.", "r²SCAN+U single point (20 atoms, 392 k-points, spin-polarised): 3.0 min on 16 vCPUs (Intel Xeon).", "Together these used 2.0 vCPU-hours."]}}